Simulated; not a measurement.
{"formula": "KNaNp2Br8", "space_group": "P-1", "property": "effective masses", "method": {"name": "r²SCAN+rVV10 without spin–orbit coupling or phonons, as the bare bands' conductivity masses, averaged over each edge's carriers at 300 K", "program": "The DFT code and BoltzTraP2 26.3.1"}, "notes": ["A carrier's mass is the harmonic mean over directions.", "The distance to the next band is the least at one k-point, among the states within 0.1 eV of the edge.", "A density-of-states mass is that of one band with both spins which would hold as many carriers.", "The moments are held in their order, which a real crystal may have lost at 300 K. Another order, even of nearly the same energy, can halve or double a heavy mass.", "Values are capped at 50 mₑ. A heavier mass is only rough, and the interpolation's noise can make it far too light.", "In reality an actinide's 5f bands are much changed by spin–orbit coupling and by correlation, which are left out, so the figures for any edge that is made of them are only a rough guide.", "The remaining notes are on the crystal's structure and ground state.", "A partly filled 5f shell has several states in r²SCAN, and a calculation can end in one that is up to 0.1 eV per atom above the lowest, with another gap and another ranking of the magnetic orders.", "The ground state's moments on neptunium are the spins alone, without the orbital moments that spin–orbit coupling brings. The real moments on neptunium, and their order, may be quite different, or they may vanish.", "r²SCAN puts the filled 5f levels of neptunium too high and the empty ones too low, so the real gap may be much wider than r²SCAN's, as it was by 1.5 to 2 eV in our tests of three dioxides.", "With spin–orbit coupling a gap in r²SCAN+rVV10 is usually too narrow, so it needn't be nearer the real one than the gap without.", "r²SCAN+rVV10 can choose the wrong magnetic order, or give one to a crystal that really has none."], "caution": "Some of these results are doubtful; see the notes after them.", "structure": {"cell": {"a": 6.728, "b": 7.086, "c": 8.892, "alpha": 90.55, "beta": 91.23, "gamma": 92.41}, "sites": [["K", "1a", 0, 0, 0], ["Na", "1b", 0, 0, 0.5], ["Np", "2i", 0.4999, 0.5, 0.2552], ["Br", "2i", 0.2573, 0.1638, 0.2748], ["Br", "2i", 0.2622, 0.1593, 0.7363], ["Br", "2i", 0.2584, 0.6475, 0.4976], ["Br", "2i", 0.2645, 0.6315, 0.9971]], "relaxed_in": "r²SCAN+rVV10", "starting_structure": "a calculated one from the Alexandria database"}, "values": {"electron_mass_mₑ": 27, "electron_masses_by_direction_mₑ": {"along c": 11, "at 6° from b": "over 50", "at 6° from the normal to the bc plane": "over 50"}, "electron_density_of_states_mass_mₑ": 11, "effective_density_of_conduction_states_at_300_K_per_cm3": 9.2e+20, "conduction_bottom_at": "Γ", "distance_to_the_next_conduction_band_of_its_spin_eV": 0.0, "distance_to_the_conduction_bottom_of_the_other_spin_eV": 0.83, "hole_mass_mₑ": 5.1, "hole_masses_by_direction_mₑ": {"at 6° from c": 2.1, "at 17° from the normal to the ac plane": 12, "at 15° from a": 48}, "hole_density_of_states_mass_mₑ": 3.7, "effective_density_of_valence_states_at_300_K_per_cm3": 1.8e+20, "valence_top_at": "Γ", "distance_to_the_next_valence_band_of_its_spin_eV": 0.05, "distance_to_the_valence_top_of_the_other_spin_eV": 1.91}, "ground_state": {"method": "r²SCAN+rVV10", "program": "dft", "energy_above_hull_meV_per_atom": 88, "magnetic_order": "ferromagnetic", "kind_of_order_is_decided_in_this_method": false}, "notes_on_the_results": {"notes": ["Electrons, whose edge lies at Γ: 11.4 mₑ along c, 67 at 6° from b and 98 at 6° from the normal to the bc plane, with a harmonic mean of 26.5. Their density-of-states mass, that of one band with both spins which would hold as many carriers as all their valleys do, is 11.1 mₑ. At the edge's own wavevector, the next band of its spin lies 0.08 eV higher. Among the states within 0.1 eV of the edge, that vertical distance falls to zero. The other spin's edge lies about 0.83 eV higher.", "The gap of these bands, 1.71 eV, is well under HSE06's, 3.19, so their edges may be other states than the real ones, or have other shapes.", "A check of the slopes at some points suggests that the interpolation makes the electrons about 10% too heavy.", "The remaining notes are on the crystal's structure and ground state.", "The magnetic order is undecided, since the lowest states are too close to rank with confidence.", "The gap depends on the order: in r²SCAN+rVV10 and on the same k-points, another state, with opposed spins and no net moment, has a gap that is 0.06 eV wider."], "on_the_method": {"known_error": "We have no test on magnets or on bands as narrow as its electrons' and holes', whose masses depend strongly on the functional, and whose real carriers often hop as small polarons."}}, "run_times": {"this_property": ["r²SCAN+rVV10 single point with band energies, 5 runs (12 atoms, 120 k-points, spin-polarised): from 9.7 min (bands at 274 k-points) to 18 min (bands at 320 k-points) on 16 vCPUs (Intel Xeon), summing to 59 min.", "BoltzTraP2, band interpolation and Boltzmann transport (12 atoms, 15 bands, 600 irreducible k-points): 7 s on 4 vCPUs (AMD EPYC).", "Together these used 16 vCPU-hours."]}}